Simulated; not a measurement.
{"formula": "La3AgSiSe7", "space_group": "P6_3", "property": "lattice thermal conductivity", "of": {"temperature_K": 300}, "method": {"name": "the phonons' Boltzmann equation with three-phonon, four-phonon and isotope scattering, and wave-like tunnelling between branches, on forces from r²SCAN", "program": "The DFT code, phono3py 4.13 and FourPhonon 1.3, with our own scripts for the force constants", "known_error": "In our test of r²SCAN near 300 K on 44 crystals that are bonded in three dimensions, it lay typically 13% above single crystals' measured values and 50% above polycrystals', and one in ten was off by a factor of 2."}, "notes": ["The conductivity is a mean over directions, for the perfect lattice as it is at 0 K, whether or not that survives to this temperature.", "The force constants were fitted to the forces in 58 randomly displaced supercells, with Born charges found by perturbation theory with r²SCAN.", "The strongest bonds set the cubic forces' share, which says little of a loosely held atom.", "The carriers' medians are weighted by the heat that each mode carries, and that of the free path needn't be the product of the other two. These medians follow whichever modes still carry the heat, so more scattering can raise them.", "Branches are counted from the lowest at each wavevector.", "The phonons' mesh has 275 wavevectors, and a listed mode's share of the heat is that of all its equivalent wavevectors together. The modes nearest Γ also stand for the longer waves that the mesh misses, so their shares, and those of the lowest frequencies, depend on the mesh.", "Tunnelling between branches is in the conductivity, and is left out of the shares of the heat and of the medians.", "An element's sites are numbered in the order in which the structure lists them.", "Wavevectors q are in the reciprocal axes of the conventional cell.", "The remaining notes are on the crystal's structure and ground state.", "r²SCAN puts Cu's and Ag's filled d levels too high, so such a compound's gap is typically 0.6 to 1.1 eV too narrow, and can close."], "caution": "The crystal's structure or ground state is in some doubt; see the notes after the results.", "values": {"conductivity_W_per_m_K": 1.5, "conductivity_by_axis_W_per_m_K": {"a": 1.2, "b": 1.2, "c": 2.0}, "isotopically_pure_conductivity_W_per_m_K": 1.5, "conductivity_in_100_nm_grains_W_per_m_K": 1.1, "conductivity_by_axis_within_one_100_nm_grain_W_per_m_K": {"a": 0.89, "b": 0.89, "c": 1.6}, "frequency_below_which_heat_is_carried_in_100_nm_grains_cm-1": {"50%": 42, "90%": 89}, "percent_of_heat_by_the_lowest_three_branches_in_100_nm_grains": 59, "lattice_thermal_diffusivity_mm2_per_s": 0.97, "isochoric_heat_capacity_MJ_per_m3_K": 1.5, "heat_carriers": {"median_free_path_nm": 23, "median_speed_km_per_s": 1.9, "median_lifetime_ps": 12, "percent_of_heat_capacity_that_carries_half_the_heat": 1.0}, "frequency_below_which_heat_is_carried_cm-1": {"50%": 34, "90%": 77}, "percent_of_heat_by_frequency_cm-1": {"0 to 20": 23, "20 to 40": 34, "40 to 60": 26, "60 to 80": 8, "80 to 100": 4, "100 to 120": 2, "over 120": 4}, "percent_of_heat_by_branch": {"1": 24, "2": 28, "3": 16, "4": 5, "5": 5, "6": 5, "7 to 72": 18}, "modes_that_carry_the_most_heat": [{"branch": 3, "at": "q = (1/5, 0, 0)", "equivalent_wavevectors": 6, "frequency_cm-1": 28, "speed_km_per_s": 3.6, "lifetime_ps": 21, "percent_of_heat": 6.1}, {"branch": 2, "at": "q = (1/5, 0, 1/11)", "equivalent_wavevectors": 12, "frequency_cm-1": 19, "speed_km_per_s": 2.1, "lifetime_ps": 31, "percent_of_heat": 5.1}, {"branch": 1, "at": "q = (1/5, 0, 0)", "equivalent_wavevectors": 6, "frequency_cm-1": 15, "speed_km_per_s": 2.1, "lifetime_ps": 51, "percent_of_heat": 4.9}, {"branch": 2, "at": "q = (1/5, 0, 0)", "equivalent_wavevectors": 6, "frequency_cm-1": 16, "speed_km_per_s": 2.2, "lifetime_ps": 42, "percent_of_heat": 4.5}, {"branch": 1, "at": "q = (1/5, 0, 1/11)", "equivalent_wavevectors": 12, "frequency_cm-1": 19, "speed_km_per_s": 2.1, "lifetime_ps": 22, "percent_of_heat": 3.6}, {"branch": 3, "at": "q = (1/5, 0, 1/11)", "equivalent_wavevectors": 12, "frequency_cm-1": 33, "speed_km_per_s": 2.6, "lifetime_ps": 12, "percent_of_heat": 3.1}, {"branch": 2, "at": "q = (0, 0, 1/11)", "equivalent_wavevectors": 2, "frequency_cm-1": 11, "speed_km_per_s": 2.2, "lifetime_ps": 100, "percent_of_heat": 2.6}, {"branch": 1, "at": "q = (0, 0, 1/11)", "equivalent_wavevectors": 2, "frequency_cm-1": 11, "speed_km_per_s": 2.1, "lifetime_ps": 97, "percent_of_heat": 2.3}], "heat_capacity_weighted_anharmonic_linewidth_percent_of_frequency": 1.5, "cubic_forces_at_classical_thermal_displacements_percent_of_harmonic": 18, "four_phonon_percent_of_heat_carrying_phonons_scattering": 8, "tunnelling_percent_of_conductivity": 13}, "structure": {"cell": {"a": 10.9, "c": 6.103}, "sites": [["Ag", "2a", 0, 0, 0], ["La", "6c", 0.1247, 0.3578, 0.4606], ["Si", "2b", "1/3", "2/3", 0.8696], ["Se", "2b", "1/3", "2/3", 0.2381], ["Se", "6c", 0.0916, 0.266, 0.9745], ["Se", "6c", 0.1125, 0.5884, 0.7249]], "relaxed_in": "r²SCAN", "starting_structure": "a measured one from the Crystallography Open Database"}, "ground_state": {"method": "r²SCAN", "program": "dft", "energy_above_hull_meV_per_atom": 0, "magnetic_order": "none"}, "notes_on_the_results": {"notes": ["The conductivity would be 10% higher without four-phonon scattering, and 1% higher in the relaxation-time approximation.", "Our own correction for the longest sound waves, which phono3py's mesh samples poorly, gives 12% of the conductivity.", "The grains' walls are taken to scatter every phonon. The conductivity in grains includes 0.19 W/(m K) of tunnelling, which was calculated again with the walls' scattering added to the modes' widths. The values by axis within one grain include tunnelling.", "Tunnelling isn't calculated again for the mean values without four-phonon scattering and with one isotope of each element, but is held at 0.18 W/(m K).", "By the fitted force constants, the lowest optical mode at Γ is 34 cm⁻¹, moving the atoms mostly along c, with 82% of its kinetic energy on Ag and 10% on La; and the lowest mode of the waves that double the cell, at M, is 29 cm⁻¹, moving the atoms mostly along c, with 74% of its kinetic energy on Ag and 17% on Se (14% on Se2). Under 40 cm⁻¹ the fit can be off by tens of cm⁻¹, and can hide a weak instability. A mode can be low because its atoms are heavy, so these shares needn't show which atom is held most loosely.", "A separate calculation of its harmonic spectrum, by frozen waves, found no imaginary mode at its own wavevectors.", "The remaining notes are on the crystal's structure and ground state.", "Its volume ends 8% larger than in the measured structure from which it began, which is beyond the usual error."]}, "run_times": {"this_property": ["Drawing of randomly displaced supercells: 2 s on 4 vCPUs (AMD EPYC).", "r²SCAN single point, 62 runs: from 17 s (72 atoms, 4 k-points) to 2.1 min (120 atoms, 9 k-points) on 16 vCPUs, summing to 47 min.", "r²SCAN DFPT permittivity and Born charges with their ground state (24 atoms, 45 k-points, further k-points of its own for the field's response): 64 s on 16 vCPUs (AMD EPYC).", "phono3py and FourPhonon, phonon Boltzmann transport with three-phonon scattering and randomly sampled four-phonon processes, after a fit of force constants to given forces (24 atoms, 275 three-phonon q-points): 5.6 min on 16 vCPUs (AMD EPYC).", "Together these used 14 vCPU-hours."]}}